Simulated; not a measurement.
{"formula": "YMo2SbO9", "space_group": "C2/c", "property": "point defect", "of": {"defect": "Te on Sb's site"}, "method": {"name": "HSE06 supercell at one k-point, with the atoms held where r²SCAN left them after a search in PBEsol, and corrected for its size", "program": "VASP 6.6.1, with our DFT code for the band gap and the permittivities, and pydefect 0.10.1 for the correction"}, "notes": ["Charges from +1 to −1 were calculated, in a supercell of 52 atoms whose images lie 9.6 Å apart. There, at one mean-value k-point, away from Γ, VASP relaxed nine defect structures with PBEsol, and then, with r²SCAN, the best at each charge that the defect held. A relaxation stops, often at its first step in the second functional, once it is predicted to gain under 4 meV more in the first or 8 meV in the second, and that gain is counted. One that runs out of steps may have up to 50 meV left. The size correction (after Kumagai and Oba) uses a static permittivity of 9.2 to 13.6 by axis.", "VASP then ran HSE06 on three of the defect's structures and on the perfect cell, with the atoms held. Those are the states that were stable in r²SCAN or might become so, and the hybrid hasn't tested any other charge. The valence-band top is the perfect cell's highest level, moved by r²SCAN's step from its k-point to the true top, and the gap of 4.2 eV is HSE06's by our DFT code. These values leave out spin–orbit coupling, which hardly changes the ground state's gap.", "Only the nearest neighbours are listed, so longer bonds may be left out.", "In such a compound of Mo, HSE06's gap may be too wide as well as too narrow, and the levels' depths err with it.", "The remaining notes are on the crystal's structure and ground state.", "In a wide-gap oxide of Ti, V, Nb, Ta, Mo or W, the gap in r²SCAN is typically 0 to 15% below the measured edge of absorption, by our tests."], "caution": "Some of these results are doubtful; see the notes after them.", "values": {"host_band_gap_eV": 4.23, "stable_charges": null, "transition_levels": [{"charges": "+1/-1", "above_valence_band_eV": null, "below_conduction_band_eV": null}]}, "structure": {"cell": {"a": 12.914, "b": 14.119, "c": 10.712, "beta": 123.86}, "sites": [["Y", "4e", 0, 0.1258, 0.25], ["Y", "4e", 0, 0.6714, 0.25], ["Mo", "8f", 0.1533, 0.1067, 0.0267], ["Mo", "8f", 0.2464, 0.1879, 0.6957], ["Sb", "8f", 0.135, 0.4822, 0.5343], ["O", "8f", 0.0182, 0.4416, 0.6011], ["O", "8f", 0.0806, 0.0147, 0.899], ["O", "8f", 0.0831, 0.2141, 0.9341], ["O", "8f", 0.1176, 0.263, 0.2729], ["O", "8f", 0.1343, 0.0883, 0.176], ["O", "8f", 0.1402, 0.1648, 0.5046], ["O", "8f", 0.1791, 0.269, 0.7549], ["O", "8f", 0.1876, 0.4085, 0.9231], ["O", "8f", 0.2133, 0.4232, 0.2013]], "relaxed_in": "r²SCAN", "starting_structure": "a calculated one from the Materials Project"}, "ground_state": {"method": "r²SCAN", "program": "our DFT code", "energy_above_hull_meV_per_atom": 0, "magnetic_order": "none"}, "notes_on_the_results": {"notes": ["The study in r²SCAN has these doubts. At a charge of −1, but for the move of the conduction-band bottom to HSE06's, electrons are bound hardly more deeply than in the perfect crystal, if at all, and may lie on the host. So that charge isn't counted. Whether a charge more negative than +1 is stable isn't known, since that turns on an energy that this method can't give. The hybrid ran only on its structures, so a level beside a charge of −1 isn't settled here either.", "As the Fermi level rises through the gap, the defect's charge seems to go from +1 to −1. (+1/−1) isn't settled, and came out 3.19 eV above the valence-band top and 1.04 eV below the conduction-band bottom. It takes more than one electron at once (negative U), and there the charge 0 lies 0.11 eV higher.", "Counting from the valence-band top, the study from r²SCAN's energies, in the same gap, has (+1/−1) at 3.09 eV. Not all of that study's levels are settled.", "At a charge of +1, it has 4 O at 1.90 to 2.15 Å, where Sb had 4 O at 1.99 to 2.27 Å. At a charge of −1, it has 3 O at 2.00 to 2.24 Å, where Sb had 4 O at 1.99 to 2.27 Å (of which 1 O is now 2.89 Å away), and lies 0.6 Å off the site.", "At a charge of +1, HSE06 leaves a force of 0.7 eV/Å, net of any in the perfect cell, on an atom, so that state might gain up to some tenths of an eV by relaxing."], "on_the_method": {"known_error": "Twenty donors' levels were 0.13 eV from measured ones on average, but the eight deeper than 0.1 eV were 0.3 off and the worst 1.2."}}, "run_times": {"this_property": ["Our DFT code, r²SCAN single point (52 atoms, 18 k-points): 14 s on 16 vCPUs (AMD EPYC).", "Our DFT code, HSE06 single point with band energies (52 atoms, 8 k-points, bands at 2 k-points): 4.5 min on 32 vCPUs (AMD EPYC).", "Our DFT code, r²SCAN single point with band energies (52 atoms, 3×3×3 k-mesh, bands at 4 k-points): 19 s on 16 vCPUs (AMD EPYC).", "Our DFT code, r²SCAN DFPT Γ-point phonons, permittivity and Born charges with their ground state (52 atoms, 18 k-points, further k-points of its own for the field's response): 5.3 min on 16 vCPUs (AMD EPYC).", "pydefect, finite-size charge corrections, 10 runs: 2 s each on 4 vCPUs (Intel Xeon), summing to 20 s.", "Its runs, timed or not, include those on the perfect crystal, and the semilocal search for the defect's structures."]}}